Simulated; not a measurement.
{"material": "amorphous SiO₂/largely crystalline HfO₂ with an oxide layer of 75% Ca and 25% Ti", "family": "dipole layers between amorphous silica and largely crystalline hafnia", "design": {"dopant": "Ti", "codopant": "Ca", "share": 75}, "added_cations_1e14_per_cm2": {"Ca": 5.44, "Ti": 1.81}, "method": "Learned potentials made this structure. NEP89 quenched the two films, and PET-MAD relaxed them, and then, with every mass set to 25 u, melted the middle of the stack at 5000 K, held it at 3200 K for 4.5 ps, cooled it to 1400 K in 9 ps and then to 100 K, and relaxed it. r²SCAN at 500 eV (PAW, Γ point, dipole correction) then relaxed it for up to 12 steps, towards 0.12 eV/Å. Atoms tagged 0 stayed where the potentials put them, and those tagged 2 moved as one body. The undoped stacks' and crystalline oxides' values were calculated beforehand in the DFT code, with the same PAW files. A threshold shift is the vacuum step of a blank, which is the same stack with a layer of HfO₂, less this stack's.", "check_against_measurements": "This method missed its check: for six elements, differences between mean shifts were 0.32 V off, where 0.25 was allowed and predicting no change gives 0.44. That supports a large change's direction, and not its size. The other quantities are unchecked. No measured shift was compared for Ca. Measured with Ti alone, in other stacks: about +0.25 V for 1 nm of its oxide (Maeng et al., Applied Physics Letters 96, 082905, 2010).", "limits": "There is no silicon channel, gate metal or fixed charge, and the layer was put at the interface by hand. The potentials have no explicit long-range electrostatics. PET-MAD's energies favour large dipoles more than r²SCAN's do, so it probably exaggerates differences between layers. The slab's free faces can set its gap. The melt's height is fixed by an assumed volume for each oxide, which the added thickness mostly repeats.", "note": "This is one small glass. Its step scatters from glass to glass by 0.6 to 1.2 V, depending on the layer, so only the mean of many is a prediction. A state's shares are as the DFT code divides it among the atoms, and another division would give other shares.", "zero_of_the_shifts": "The blank only adds HfO₂ to HfO₂, which should shift nothing, yet its vacuum step lies 0.26 ± 0.05 V from that of the stack with no layer, for an unknown cause. So the zero of these shifts is unsure by about that much, and those from the blank were mostly more negative than the measured ones.", "threshold_shift_of_all_cells_V": {"mean": -0.563, "standard_error": 0.072, "cells": 128, "mean_from_the_stack_with_no_layer": -0.298}, "r2SCAN": {"vacuum_step_hafnia_less_silica_eV": -2.275, "slab_gap_eV": 2.024, "highest_filled_state_shares": {"Si": 0.04, "O": 0.94, "Hf": 0.0, "Ti": 0.0, "Ca": 0.02}, "lowest_empty_state_shares": {"Si": 0.0, "O": 0.19, "Hf": 0.04, "Ti": 0.77, "Ca": 0.0}, "threshold_shift_V": 1.314, "largest_force_left_eV_per_angstrom": 0.113, "dopants": {"Ca": {"effective_coordination_number": 4.38, "oxygen_bond_angstrom": 2.276, "share_of_its_oxygens_on_Si": 0.64, "share_of_its_oxygens_on_Hf": 0.41}, "Ti": {"effective_coordination_number": 5.07, "oxygen_bond_angstrom": 1.928, "share_of_its_oxygens_on_Si": 0.11, "share_of_its_oxygens_on_Hf": 0.78}}, "Si_O_Si_bridges": 42, "oxygens_on_one_Si": 12, "O_O_bonds": 0}, "structure_from_the_learned_potentials": {"cell_angstrom": [10.5, 10.5, 29.0], "elements": "Si O Si O O Si Si O Si O O O O Si O Si O O O O Si O Si O O Si Si Si O O O O Si O O Si O O O Si O O O Si O Si O O O O O O O Si Si O O O O O O O Si Si Si O Si O O Si O O Hf Hf Hf Hf Hf O O O Hf Hf O Hf Hf O O O O O O Hf O O O O O O Hf Hf O Hf O O O O O O Hf O O O Hf O Hf O Hf Hf O O O O O Hf O Hf O O O O O Hf Hf O Hf Hf O O O O O O O O O Ti O Ca Ca Ca Ca Ca O O O O Ca O O O Ti O", "tags": "111100101001000000000101111000010101001010100010101100110001111111110011222122222111221121121212111112121112121222121121221212121221122121112122111111111111111111", "positions_angstrom": [[6.803, 4.724, 9.246], [5.396, 2.022, 12.365], [1.766, 1.959, 11.168], [8.831, 9.436, 14.185], [0.617, 8.298, 5.897], [5.634, 7.336, 8.578], [2.958, 7.685, 13.406], [6.863, 6.361, 9.027], [8.891, 7.74, 13.797], [8.092, 10.269, 7.973], [0.619, 5.64, 6.033], [5.04, 7.926, 9.906], [3.835, 1.949, 5.407], [0.667, 4.243, 6.863], [4.625, 6.351, 7.752], [8.202, 0.136, 6.379], [4.425, 3.103, 7.648], [7.179, 9.641, 5.567], [0.771, 4.534, 8.461], [8.822, 2.155, 8.608], [4.677, 1.736, 8.487], [5.181, 4.338, 9.742], [8.435, 2.931, 7.241], [2.81, 9.254, 9.846], [3.223, 6.218, 14.035], [3.716, 4.477, 10.498], [4.44, 1.148, 11.468], [1.352, 7.004, 6.493], [7.817, 1.752, 6.256], [5.42, 7.312, 5.405], [9.778, 3.491, 6.541], [0.398, 9.136, 10.6], [3.579, 0.453, 6.05], [6.79, 2.841, 17.932], [2.006, 3.444, 6.43], [4.097, 8.84, 10.777], [9.753, 10.49, 5.898], [1.272, 7.04, 8.126], [3.841, 7.971, 12.096], [5.799, 8.831, 5.972], [4.928, 10.13, 11.266], [2.869, 7.014, 5.944], [2.911, 1.139, 12.104], [7.788, 0.97, 9.022], [6.238, 1.427, 8.811], [0.658, 9.84, 6.395], [7.726, 4.24, 10.414], [2.009, 0.063, 5.84], [0.553, 6.455, 10.558], [0.725, 9.852, 8.004], [8.024, 0.693, 10.57], [7.478, 7.099, 13.804], [3.978, 0.544, 7.628], [3.627, 3.347, 6.252], [0.409, 7.745, 11.519], [1.356, 0.993, 9.903], [5.976, 8.555, 7.565], [4.214, 4.76, 5.654], [7.401, 4.099, 7.764], [1.457, 7.855, 12.758], [9.48, 7.917, 12.256], [4.091, 1.702, 9.973], [3.892, 4.765, 13.617], [1.346, 5.861, 9.249], [7.775, 0.222, 14.573], [0.675, 6.339, 17.646], [1.365, 9.924, 9.503], [5.346, 4.554, 14.299], [4.566, 9.791, 5.489], [4.319, 6.324, 6.149], [8.148, 1.314, 13.482], [2.87, 5.629, 9.714], [6.829, 4.44, 22.063], [9.416, 2.687, 23.161], [4.166, 9.69, 23.154], [2.619, 4.404, 18.335], [9.419, 9.687, 23.159], [8.27, 0.941, 23.587], [5.42, 6.188, 21.578], [2.698, 6.189, 21.774], [1.582, 4.44, 22.065], [5.043, 6.24, 19.474], [3.425, 6.189, 17.909], [7.593, 0.91, 18.019], [9.416, 6.186, 23.161], [5.46, 4.443, 23.538], [10.049, 6.956, 14.71], [1.293, 4.504, 19.908], [0.21, 7.942, 23.527], [0.794, 9.246, 17.992], [3.945, 0.985, 15.875], [1.583, 7.94, 22.058], [6.188, 10.412, 14.704], [8.268, 4.44, 23.589], [1.165, 0.896, 19.924], [0.209, 4.436, 23.535], [8.412, 4.904, 16.398], [3.434, 9.57, 17.59], [2.342, 7.912, 18.26], [2.675, 1.134, 17.417], [9.265, 4.222, 19.216], [6.832, 7.935, 22.059], [8.592, 6.418, 18.35], [2.696, 2.692, 21.778], [3.951, 1.048, 19.34], [4.022, 4.438, 19.78], [6.25, 5.943, 17.878], [0.171, 2.682, 21.579], [5.232, 2.748, 19.38], [7.95, 6.186, 21.767], [9.411, 8.008, 20.077], [5.417, 2.698, 21.578], [6.833, 0.94, 22.06], [2.695, 9.691, 21.766], [10.158, 9.766, 19.527], [5.459, 0.942, 23.526], [4.703, 9.542, 15.812], [4.936, 9.834, 19.484], [8.27, 7.933, 23.587], [1.258, 0.775, 16.093], [7.945, 2.692, 21.773], [3.019, 7.944, 23.584], [8.539, 9.591, 18.249], [4.166, 2.692, 23.164], [3.947, 8.035, 19.586], [1.58, 0.94, 22.06], [8.565, 7.841, 16.377], [3.019, 0.938, 23.585], [3.323, 8.752, 14.584], [0.168, 9.691, 21.574], [5.46, 7.94, 23.53], [7.21, 8.033, 17.863], [0.149, 2.659, 19.484], [3.019, 4.443, 23.595], [4.168, 6.19, 23.163], [10.232, 6.302, 19.565], [5.418, 9.686, 21.571], [6.444, 7.94, 19.794], [9.252, 1.27, 19.094], [6.572, 4.483, 19.912], [0.175, 6.185, 21.58], [3.898, 2.976, 17.723], [0.21, 0.935, 23.533], [7.942, 9.687, 21.777], [1.413, 7.64, 19.956], [7.698, 4.654, 18.261], [6.056, 10.014, 17.787], [10.107, 9.755, 16.198], [7.462, 2.634, 11.755], [9.52, 0.114, 11.983], [1.799, 1.762, 14.157], [6.451, 6.061, 15.358], [3.057, 3.488, 14.131], [4.064, 4.89, 12.006], [5.764, 7.972, 16.402], [2.444, 3.374, 10.711], [5.208, 2.342, 14.601], [0.53, 1.927, 12.202], [1.344, 2.826, 17.881], [8.248, 0.708, 16.078], [9.57, 6.34, 16.445], [6.493, 0.967, 19.883]]}, "structure_after_r2SCAN": {"cell_angstrom": [10.5, 10.5, 29.0], "elements": "Si O Si O O Si Si O Si O O O O Si O Si O O O O Si O Si O O Si Si Si O O O O Si O O Si O O O Si O O O Si O Si O O O O O O O Si Si O O O O O O O Si Si Si O Si O O Si O O Hf Hf Hf Hf Hf O O O Hf Hf O Hf Hf O O O O O O Hf O O O O O O Hf Hf O Hf O O O O O O Hf O O O Hf O Hf O Hf Hf O O O O O Hf O Hf O O O O O Hf Hf O Hf Hf O O O O O O O O O Ti O Ca Ca Ca Ca Ca O O O O Ca O O O Ti O", "tags": "111100101001000000000101111000010101001010100010101100110001111111110011222122222111221121121212111112121112121222121121221212121221122121112122111111111111111111", "positions_angstrom": [[6.797, 4.728, 9.238], [5.281, 2.048, 12.383], [1.7, 1.99, 11.122], [8.569, 9.456, 14.101], [0.617, 8.298, 5.897], [5.634, 7.336, 8.578], [2.795, 7.71, 13.35], [6.863, 6.361, 9.027], [8.645, 7.78, 13.659], [8.092, 10.269, 7.973], [0.619, 5.64, 6.033], [5.028, 7.948, 9.902], [3.835, 1.949, 5.407], [0.667, 4.243, 6.863], [4.625, 6.351, 7.752], [8.202, 0.136, 6.379], [4.425, 3.103, 7.648], [7.179, 9.641, 5.567], [0.771, 4.534, 8.461], [8.822, 2.155, 8.608], [4.677, 1.736, 8.487], [5.162, 4.347, 9.761], [8.435, 2.931, 7.241], [2.775, 9.262, 9.844], [3.062, 6.262, 14.028], [3.684, 4.499, 10.484], [4.358, 1.149, 11.473], [1.352, 7.004, 6.493], [7.817, 1.752, 6.256], [5.42, 7.312, 5.405], [9.778, 3.491, 6.541], [0.34, 9.164, 10.574], [3.579, 0.453, 6.05], [6.463, 2.926, 17.818], [2.006, 3.444, 6.43], [4.052, 8.83, 10.772], [9.753, 10.49, 5.898], [1.272, 7.04, 8.126], [3.712, 7.932, 12.057], [5.799, 8.831, 5.972], [4.839, 10.119, 11.339], [2.869, 7.014, 5.944], [2.818, 1.159, 12.08], [7.788, 0.97, 9.022], [6.238, 1.427, 8.811], [0.658, 9.84, 6.395], [7.718, 4.253, 10.408], [2.009, 0.063, 5.84], [0.478, 6.46, 10.533], [0.725, 9.852, 8.004], [7.979, 0.709, 10.575], [7.234, 7.139, 13.629], [3.978, 0.544, 7.628], [3.627, 3.347, 6.252], [0.282, 7.764, 11.462], [1.327, 1.012, 9.865], [5.976, 8.555, 7.565], [4.214, 4.76, 5.654], [7.401, 4.099, 7.764], [1.289, 7.866, 12.736], [9.333, 7.969, 12.167], [4.077, 1.69, 9.968], [3.722, 4.808, 13.59], [1.317, 5.869, 9.243], [7.531, 0.266, 14.472], [0.352, 6.419, 17.544], [1.34, 9.938, 9.495], [5.154, 4.588, 14.309], [4.566, 9.791, 5.489], [4.319, 6.324, 6.149], [8.019, 1.347, 13.426], [2.839, 5.66, 9.72], [6.46, 4.537, 21.958], [9.047, 2.784, 23.057], [3.797, 9.786, 23.05], [2.292, 4.491, 18.227], [9.049, 9.784, 23.054], [7.9, 1.038, 23.482], [5.05, 6.285, 21.474], [2.329, 6.286, 21.67], [1.213, 4.537, 21.961], [4.702, 6.33, 19.364], [3.102, 6.284, 17.827], [7.271, 1.005, 17.916], [9.046, 6.283, 23.056], [5.091, 4.54, 23.433], [9.764, 6.993, 14.62], [0.959, 4.6, 19.802], [-0.16, 8.039, 23.423], [0.482, 9.339, 17.898], [3.663, 1.067, 15.79], [1.213, 8.038, 21.953], [5.938, 10.476, 14.602], [7.899, 4.537, 23.485], [0.822, 0.989, 19.831], [-0.16, 4.532, 23.431], [8.108, 4.978, 16.305], [3.138, 9.66, 17.511], [2.028, 8.007, 18.175], [2.379, 1.222, 17.322], [8.933, 4.307, 19.122], [6.462, 8.032, 21.955], [8.248, 6.482, 18.273], [2.326, 2.789, 21.673], [3.615, 1.142, 19.254], [3.679, 4.524, 19.678], [5.922, 6.023, 17.78], [-0.198, 2.779, 21.475], [4.898, 2.84, 19.268], [7.581, 6.283, 21.663], [9.072, 8.1, 19.945], [5.047, 2.795, 21.474], [6.463, 1.037, 21.955], [2.326, 9.788, 21.662], [9.833, 9.861, 19.419], [5.089, 1.038, 23.422], [4.45, 9.638, 15.735], [4.605, 9.925, 19.369], [7.9, 8.03, 23.482], [0.976, 0.845, 16.003], [7.576, 2.789, 21.668], [2.65, 8.041, 23.48], [8.217, 9.691, 18.153], [3.797, 2.788, 23.06], [3.603, 8.13, 19.509], [1.211, 1.037, 21.956], [8.273, 7.904, 16.291], [2.65, 1.035, 23.481], [3.111, 8.817, 14.504], [-0.201, 9.788, 21.469], [5.09, 8.037, 23.426], [6.926, 8.12, 17.786], [-0.185, 2.754, 19.381], [2.649, 4.54, 23.49], [3.798, 6.288, 23.059], [9.897, 6.39, 19.46], [5.049, 9.783, 21.467], [6.093, 8.039, 19.69], [8.927, 1.371, 18.986], [6.225, 4.571, 19.808], [-0.194, 6.282, 21.476], [3.586, 3.069, 17.619], [-0.16, 1.032, 23.429], [7.573, 9.784, 21.673], [1.07, 7.738, 19.854], [7.363, 4.741, 18.159], [5.734, 10.127, 17.674], [9.821, 9.842, 16.1], [7.339, 2.665, 11.725], [9.448, 0.135, 11.976], [1.64, 1.794, 14.082], [6.197, 6.19, 15.24], [2.863, 3.546, 14.082], [3.97, 4.936, 12.0], [5.497, 8.066, 16.324], [2.418, 3.383, 10.67], [5.01, 2.412, 14.591], [0.442, 1.962, 12.13], [1.03, 2.901, 17.792], [7.954, 0.757, 15.994], [9.275, 6.4, 16.336], [6.154, 1.058, 19.778]]}, "run_times": ["melt and quench of 2 cells with the learned potential PET-MAD, 64 runs (162 atoms): 3,599 to 6,695 s each on 4 vCPUs (AMD EPYC, Intel Xeon).", "r²SCAN relaxation, 128 runs (162 atoms): 122 to 796 s each on 16 vCPUs (AMD EPYC, Intel Xeon).", "HSE06 single point, 4 runs (162 atoms): 448 to 781 s each on 16 vCPUs (AMD EPYC, Intel Xeon)."]}